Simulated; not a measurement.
{"formula": "NHS2O4F2", "space_group": "P2_1", "property": "refractive index and optical absorption", "method": {"name": "r²SCAN+rVV10 by independent particles, moved to HSE06's gap, without excitons, local fields, phonons or spin–orbit coupling", "program": "dft", "known_error": "In our tests on three crystals of molecules or rare-gas atoms the refractive index was 6 to 9% too high, partly because their relaxed cells are denser than the measured ones."}, "notes": ["The onsets rest on HSE06's gap, which is too narrow in such crystals, and leave out excitons, which lower a real edge and so take back much of that error, or reverse it. In our two tests, that gap lay 0.3 and 0.4 eV above the measured edge of absorption.", "The remaining notes are on the crystal's structure and ground state.", "In a crystal of molecules, the gap in r²SCAN+rVV10 was typically 35 to 45% narrower than by G₀W₀ in our tests."], "values": {"refractive_index_at_long_wavelengths": 1.55, "electronic_permittivity": 2.39, "refractive_index_at_589_nm": 1.56, "refractive_index_at_589_nm_by_polarisation": {"at 31° from c": 1.52, "along b": 1.56, "at 18° from a": 1.59}, "birefringence_at_long_wavelengths": 0.063, "birefringence_at_589_nm": 0.066, "abbe_number": 78, "onset_of_direct_absorption_at_1_per_μm_eV": 8.9, "onset_above_band_gap_eV": 0.71, "onset_of_direct_absorption_at_10_per_μm_eV": 9.14, "direct_absorption_at_589_nm_per_μm": 0, "efficiency_of_an_ideal_solar_cell_0.5_μm_thick_by_direct_absorption_percent": 0.0}, "structure": {"cell": {"a": 5.163, "b": 7.558, "c": 6.626, "beta": 102.97}, "sites": [["N", "2a", 0.1475, 0, 0.2422], ["H", "2a", 0.0483, 0.4629, 0.781], ["S", "2a", 0.2214, 0.1918, 0.3605], ["S", "2a", 0.3252, 0.9075, 0.0977], ["O", "2a", 0.0038, 0.236, 0.4477], ["O", "2a", 0.2156, 0.739, 0.0395], ["O", "2a", 0.3374, 0.3088, 0.2392], ["O", "2a", 0.4033, 0.4353, 0.8067], ["F", "2a", 0.2645, 0.0255, 0.9008], ["F", "2a", 0.4523, 0.1295, 0.5398]], "relaxed_in": "r²SCAN+rVV10", "starting_structure": "a calculated one from the Materials Project"}, "ground_state": {"method": "r²SCAN+rVV10", "program": "dft", "energy_above_hull_meV_per_atom": 75, "magnetic_order": "none"}, "notes_on_the_results": {"notes": ["Every transition is moved up by 1.34 eV, which makes the least direct gap 8.28 eV, as in HSE06. The band gap in HSE06 is 8.19 eV, and without phonons nothing is absorbed between the two.", "The transition across r²SCAN+rVV10's least direct gap, at Γ, is weak: its Kane energy 2|p|²/m is 0.18 eV, as a mean over polarisations. That is summed over the 2 transitions within about 0.03 eV of the lowest. The first transition at that point whose mean Kane energy is 1 eV or more lies 1.11 eV higher.", "Direct absorption that is under 1 per μm, but can still matter in a thick piece, begins at the least direct gap of 8.28 eV.", "Some polarisation reaches 1 per μm at 8.85 eV, and at 9.01 eV all of them do, a spread of 0.17 eV. The first polarisation lies at 37° from c and the last at 44° from c, 82° apart.", "Up to 15 eV, the mean ε₂, smoothed by 0.1 eV, has peaks of 3.5 at 11.0 eV and 3.5 at 11.9 eV."]}, "run_times": {"this_property": ["HSE06 single point with band energies (20 atoms, 24 k-points, bands at 4 k-points): 21 s on 16 vCPUs (Intel Xeon).", "r²SCAN+rVV10 single point with independent-particle optics (20 atoms, 72 k-points, 36-point k-mesh for the optics, 120 bands, k·p interpolation between the k-points): 2.2 min on 4 vCPUs (Intel Xeon).", "r²SCAN+rVV10 single point with independent-particle optics (20 atoms, 72 k-points, 1 k-point for the optics, 43 empty bands): 25 s on 16 vCPUs (Intel Xeon).", "Together these used 21 vCPU-minutes."]}}